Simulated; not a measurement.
{"formula": "Ba5OS4", "space_group": "I4", "property": "refractive index and optical absorption", "method": {"name": "r²SCAN+rVV10 by independent particles, moved to HSE06's gap, without excitons, local fields, phonons or spin–orbit coupling", "program": "dft", "known_error": "In our tests on 54 crystals with direct gaps over 1.2 eV, it missed the refractive index measured below the gap by 3% on average, while Abbe numbers were about a quarter too high, and absorption near the edge was often only half the measured."}, "notes": ["The onsets share the error of HSE06's gap. In our tests on 150 semiconductors to which it gave 1 to 4 eV, HSE06 missed the measured gap by 0.3 eV on average, and was up to about 1 eV too narrow in ionic ones.", "Coordinates of k are in the reciprocal axes of the conventional cell.", "The remaining notes are on the crystal's structure and ground state.", "The gap in r²SCAN+rVV10 is typically 20 to 30% too narrow, by our tests."], "structure": {"cell": {"a": 9.801, "c": 6.342}, "sites": [["Ba", "2a", 0, 0, 0], ["Ba", "8c", 0.0901, 0.2789, 0.4544], ["O", "2a", 0, 0, 0.4013], ["S", "8c", 0.0945, 0.3002, 0.9507]], "relaxed_in": "r²SCAN+rVV10", "starting_structure": "a calculated one from the Alexandria database"}, "values": {"refractive_index_at_long_wavelengths": 2.09, "electronic_permittivity": 4.35, "refractive_index_at_589_nm": 2.18, "refractive_index_at_589_nm_by_polarisation": {"across c": 2.17, "along c": 2.18}, "birefringence_at_long_wavelengths": 0.01, "birefringence_at_589_nm": 0.01, "abbe_number": 15, "onset_of_direct_absorption_at_1_per_μm_eV": 3.34, "onset_above_band_gap_eV": 0.11, "onset_of_direct_absorption_at_10_per_μm_eV": 3.63, "direct_absorption_at_589_nm_per_μm": 0, "efficiency_of_an_ideal_solar_cell_0.5_μm_thick_by_direct_absorption_percent": 2.0}, "ground_state": {"method": "r²SCAN+rVV10", "program": "dft", "energy_above_hull_meV_per_atom": 62, "magnetic_order": "none"}, "notes_on_the_results": {"notes": ["Every transition is moved up by 0.67 eV, which makes the least direct gap 3.31 eV, as in HSE06. The band gap in HSE06 is 3.23 eV, and without phonons nothing is absorbed between the two.", "The transition across r²SCAN+rVV10's least direct gap, at the zone-boundary point k = (1, 0, 0), is allowed: its Kane energy 2|p|²/m is 1.82 eV, as a mean over polarisations (2.7 across c and 0.00 along c). That is summed over the 2 transitions within about 0.03 eV of the lowest.", "Some polarisation reaches 1 per μm at 3.32 eV, and at 3.45 eV all of them do, a spread of 0.13 eV. By axis, it is first reached at 3.32 eV across c and 3.45 eV along c.", "Up to 10 eV, the mean ε₂, smoothed, has a peak of 7.2 at 7.9 eV."]}, "run_times": {"this_property": ["HSE06 single point with band energies (10 atoms, 45 k-points, bands at 6 k-points): 34 s on 16 vCPUs (AMD EPYC).", "r²SCAN+rVV10 single point with independent-particle optics, 2 runs (10 atoms, 48 k-points): 48 s (1 k-point for the optics, 48 empty bands) and 10 min (79 empty bands) on 4 vCPUs (AMD EPYC).", "Together these used 53 vCPU-minutes."]}}